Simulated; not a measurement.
{"formula": "Ba5V2.5Cr2.5O14", "space_group": "P-3m1", "property": "random alloy", "of": {"alloy": "Ba5(V1-xCrx)5O14", "x": 0.5}, "method": {"name": "r²SCAN+U (U = 1 eV on Cr and 1 eV on V) on a special quasirandom cell of 96 atoms, at 0 K and without the entropy of mixing; the gap is HSE06's without spin–orbit coupling, from that cell's highest filled level to its lowest empty one", "program": "The DFT code, and icet 4.0 for the arrangement", "known_error": "In our tests on 44 magnetic insulators of 3d metals, HSE06 missed the measured gap, mostly an edge of absorption, by 0.7 eV on average, and was usually too wide."}, "notes": ["The gap is that of one small arrangement, whose outermost levels may lie on a few atoms, so it can differ in a larger cell.", "HSE06 can hold up the moments of an open d shell, and open a false gap in a compound that is really a metal, or make a real gap far too wide.", "r²SCAN+U can choose the wrong magnetic order for an end member, or give one to a crystal that really has none.", "The distances are means over each shared site's 4 or 6 nearest atoms in the structure that is given, and leave out any bond that the cell has formed since.", "V is spread evenly over 3 kinds of site, though real atoms may prefer one.", "The formation energy is relative to bcc Ba, Cr's fitted energy, V's fitted energy and O₂'s fitted energy."], "caution": "Some of these results are doubtful; see the notes after them.", "structure": {"cell": {"a": 5.763, "c": 12.029}, "sites": [["Ba", "1a", 0, 0, 0], ["Ba", "2d", "1/3", "2/3", 0.2336], ["Ba", "2d", "1/3", "2/3", 0.573], [{"V": 0.5, "Cr": 0.5}, "1b", 0, 0, 0.5], [{"V": 0.5, "Cr": 0.5}, "2c", 0, 0, 0.2901], [{"V": 0.5, "Cr": 0.5}, "2d", "1/3", "2/3", 0.8674], ["O", "2d", "1/3", "2/3", 0.0072], ["O", "6i", 0.1514, 0.8486, 0.3951], ["O", "6i", 0.168, 0.832, 0.8121]], "relaxed_in": "r²SCAN+U", "starting_structure": "one between the relaxed Ba5V5O14 and Ba5Cr5O14, both begun in the structure of Ba5V5O14, which is a calculated one from the Materials Project"}, "values": {"band_gap_eV": 1.56, "mixing_energy_meV_per_atom": -21.0, "interaction_parameter_eV_per_shared_site": -0.402, "formation_energy_eV_per_atom": -2.809, "net_spin_moment_μB_per_atom": null, "mean_sizes_of_spin_moments_in_atomic_spheres_μB": {"Cr": 1.96, "V": 0.89}, "density_g_per_cm3": 5.6, "volume_Å3_per_atom": 14.42, "volume_above_vegards_law_percent": 0.2, "mean_lengths_of_the_given_structures_bonds_Å": {"V–O": 1.93, "Cr–O": 1.93}}, "ground_state": {"method": "r²SCAN+U", "program": "dft", "energy_above_hull_meV_per_atom": 53}, "notes_on_the_results": {"notes": ["Those differ slightly, which adds to the error of any difference between the runs, and can by itself fail a check.", "The cell didn't keep the structure that is given, since the atoms of one kind of site moved 0.15 Å together, so its values are those of a distorted form.", "By a learned potential, Ba5V5O14 would distort in this structure and gain 3 meV per atom. Its energy and volume leave that out, while the alloy's cell was free to distort, so the mixing energy may be too low, and the departure from Vegard's law may be the distortion's.", "Among measured and predicted phases the hull is of Ba3V2O8 (R-3m), BaCr2O4 (Pmmn), Ba3Cr2O6 (R-3c) and Cr, and lies 74 meV per atom below the end members in this structure, from which the mixing energy is taken.", "The cell's spins were started in the ferrimagnetic order that was found for Ba5Cr5O14, but any on V as they lie in Ba5V5O14, with its ions' orbitals filled as in the end members. No other start was tried, so a lower state may exist, and a real alloy's spins may be disordered. The mixing energy is taken from each end member's own lowest state, which for Ba5V5O14 is ferromagnetic.", "The cell's net moment of 0.10 μB per atom doesn't count as a value, since it depends on how this one arrangement shares the atoms between the two directions of spin.", "The structure is the supercell's average, in Ba5V5O14's symmetry, and the atoms lie up to 0.25 Å from its sites. A learned potential took the relaxation's first steps, and DFT finished it.", "The lowest calculated mixture of competing phases rests on the fitted energy of Cr, with which that metal's compounds are usually off by 0.1 eV for each of its atoms, and seldom by over 0.3. Alloys and other metal-rich compounds of Cr are left out in r²SCAN+U, and one of them might lower the mixture."]}, "run_times": {"this_property": ["r²SCAN+U single point, 2 runs (24 atoms, 36 k-points, spin-polarised): 48 s to 3.5 min each on 4 vCPUs (Intel Xeon 6975P-C).", "r²SCAN+U search for the lowest filling of the orbitals, 5 runs (24 atoms, 9 k-points, spin-polarised, light settings): 30 s to 7.3 min each on 4 vCPUs (Intel Xeon), summing to 19 min.", "r²SCAN+U search for the lowest filling of the orbitals (24 atoms, 9 k-points, spin-polarised, light settings): 2.6 min on 16 vCPUs (Intel Xeon).", "r²SCAN+U single point, 14 runs (24 atoms): from 15 s (32 k-points, spin-polarised) to 70 s (36 k-points, spin-polarised) on 4 vCPUs, summing to 8.1 min.", "r²SCAN+U single point, 21 runs (spin-polarised): from 9 s (24 atoms, 50 k-points, light settings) to 2.1 min (48 atoms, 36 k-points, light settings) on 16 vCPUs, summing to 11 min.", "r²SCAN+U relaxation (24 atoms, 75 k-points, spin-polarised, 15 steps): 2.1 min on 4 vCPUs (AMD EPYC 9R45).", "r²SCAN+U relaxation, 8 runs (spin-polarised): from 19 s (24 atoms, 120 k-points, 2 steps) to 6.3 min (48 atoms, 36 k-points, 15 steps) on 16 vCPUs, summing to 13 min.", "r²SCAN+U single point with band energies (24 atoms, 120 k-points, bands at 125 k-points, spin-polarised): 52 s on 16 vCPUs (Intel Xeon).", "r²SCAN+U single point with band energies (24 atoms, 120 k-points, bands at 40 k-points, spin-polarised): 4 s on one H100 GPU.", "The learned potential PET-OMat, first guess at the structure, which DFT may not use (24 atoms): 10 s on 4 vCPUs (AMD EPYC).", "r²SCAN+U single point, 19 runs (24 atoms, spin-polarised): from 16 s (16 k-points, light settings) to 5.8 min (30 k-points) on 4 vCPUs (Intel Xeon), summing to 28 min.", "r²SCAN+U single point, 40 runs: from 11 s (24 atoms, 96 k-points, spin-polarised, light settings) to 7.2 min (96 atoms, 48 k-points, spin-polarised) on 16 vCPUs, summing to 39 min.", "r²SCAN+U relaxation, 10 runs (spin-polarised): from 48 s (24 atoms, 50 k-points, 7 steps) to 7.6 min (96 atoms, 3×3×3 k-mesh, 7 steps) on 16 vCPUs, summing to 27 min.", "r²SCAN+U single point with band energies, 4 runs (spin-polarised): from 36 s (24 atoms, 120 k-points, bands at 13 k-points) to 38 min (96 atoms, 48 k-points, bands at 97 k-points) on 16 vCPUs (Intel Xeon), summing to 71 min.", "The learned potential PET-OMat, relaxations of the shaken end members, with the choice of their supercell (96 atoms): 87 s on 4 vCPUs (AMD EPYC).", "icet and the learned potential PET-OMat, search for a special quasirandom structure, and its relaxation to start DFT from (96 atoms): 95 s on 4 vCPUs (AMD EPYC).", "r²SCAN+U relaxation, unconverged, 5 runs (96 atoms, 3×3×3 k-mesh, spin-polarised): from 11 min to 42 min (both of those: 6 steps) on 16 vCPUs, summing to 1.9 h.", "HSE06 single point with band energies (96 atoms, 8 k-points, bands at 1 k-point, spin-polarised): 5.4 h on 32 vCPUs (Intel Xeon).", "PBEsol+U single point, 2 runs (96 atoms, 4 k-points, spin-polarised): 41 to 83 s each on 16 vCPUs (Intel Xeon).", "PBEsol+U search for the lowest filling of the orbitals (96 atoms, 4 k-points, spin-polarised, light settings): 9.7 min on 16 vCPUs (AMD EPYC).", "HSE06 single point with band energies (96 atoms, 8 k-points, bands at 1 k-point, spin-polarised): 22 min on 32 vCPUs (Intel Xeon).", "Together these used 265 vCPU-hours and 4 s of an H100.", "Its runs, timed or not, include those on its pure end members."]}}